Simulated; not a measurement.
{"material": "amorphous SiO₂/largely crystalline HfO₂ with an oxide layer of 75% Ca and 25% W", "family": "dipole layers between amorphous silica and largely crystalline hafnia", "design": {"dopant": "W", "codopant": "Ca", "share": 75}, "added_cations_1e14_per_cm2": {"Ca": 5.44, "W": 1.81}, "method": "Learned potentials made this structure. NEP89 quenched the two films, and PET-MAD relaxed them, and then, with every mass set to 25 u, melted the middle of the stack at 5000 K, held it at 3200 K for 4.5 ps, cooled it to 1400 K in 9 ps and then to 100 K, and relaxed it. r²SCAN at 500 eV (PAW, Γ point, dipole correction) then relaxed it for up to 12 steps, towards 0.12 eV/Å. Atoms tagged 0 stayed where the potentials put them, and those tagged 2 moved as one body. The undoped stacks' and crystalline oxides' values were calculated beforehand in the DFT code, with the same PAW files. A threshold shift is the vacuum step of a blank, which is the same stack with a layer of HfO₂, less this stack's.", "check_against_measurements": "This method missed its check: for six elements, differences between mean shifts were 0.32 V off, where 0.25 was allowed and predicting no change gives 0.44. That supports a large change's direction, and not its size. The other quantities are unchecked. No measured shift was compared for Ca. No measured shift was compared for W.", "limits": "There is no silicon channel, gate metal or fixed charge, and the layer was put at the interface by hand. The potentials have no explicit long-range electrostatics. PET-MAD's energies favour large dipoles more than r²SCAN's do, so it probably exaggerates differences between layers. The slab's free faces can set its gap. The melt's height is fixed by an assumed volume for each oxide, which the added thickness mostly repeats.", "note": "This is one small glass. Its step scatters from glass to glass by 0.6 to 1.2 V, depending on the layer, so only the mean of many is a prediction. A state's shares are as the DFT code divides it among the atoms, and another division would give other shares.", "zero_of_the_shifts": "The blank only adds HfO₂ to HfO₂, which should shift nothing, yet its vacuum step lies 0.26 ± 0.05 V from that of the stack with no layer, for an unknown cause. So the zero of these shifts is unsure by about that much, and those from the blank were mostly more negative than the measured ones.", "threshold_shift_of_all_cells_V": {"mean": -0.67, "standard_error": 0.084, "cells": 128, "mean_from_the_stack_with_no_layer": -0.406}, "r2SCAN": {"vacuum_step_hafnia_less_silica_eV": -0.523, "slab_gap_eV": 3.336, "highest_filled_state_shares": {"O": 0.94, "Si": 0.04, "Hf": 0.0, "Ca": 0.01, "W": 0.0}, "lowest_empty_state_shares": {"O": 0.37, "Si": 0.0, "Hf": 0.06, "Ca": 0.03, "W": 0.54}, "threshold_shift_V": 0.069, "largest_force_left_eV_per_angstrom": 0.104, "dopants": {"Ca": {"effective_coordination_number": 4.71, "oxygen_bond_angstrom": 2.346, "share_of_its_oxygens_on_Si": 0.52, "share_of_its_oxygens_on_Hf": 0.36}, "W": {"effective_coordination_number": 4.44, "oxygen_bond_angstrom": 1.836, "share_of_its_oxygens_on_Si": 0.11, "share_of_its_oxygens_on_Hf": 0.44}}, "Si_O_Si_bridges": 43, "oxygens_on_one_Si": 10, "O_O_bonds": 0}, "structure_from_the_learned_potentials": {"cell_angstrom": [10.5, 10.5, 30.0], "elements": "O O Si Si Si O O O Si O O Si O O Si O Si O Si Si O O O O O Si O Si O O O O Si O Si Si O O Si O O O O Si O O O O O O Si O O Si O O O O O O Si O Si O Si Si O O O Si Si O O O O O O O Hf O O Hf O Hf O Hf Hf O Hf O Hf Hf O O Hf O O O Hf O O O O O O Hf O O Hf O O Hf O O Hf O Hf O Hf O Hf Hf Hf O Hf O Hf O O O Hf O O O O O O O O O Hf O O Hf O Ca O Ca Ca O O Ca O O O O O Ca O O Ca W W O", "tags": "11100011100110011011101000011110000000100010011110101111001111101011100022111121112122111221121122212221122111211111211112212211121212112211111211111111111111111111", "positions_angstrom": [[5.248, 1.709, 13.663], [9.91, 2.86, 10.403], [2.159, 7.74, 10.741], [5.177, 0.056, 7.195], [10.236, 8.836, 7.581], [8.065, 0.122, 8.894], [9.735, 3.368, 15.225], [3.726, 0.651, 10.559], [6.608, 1.371, 12.639], [1.141, 4.42, 7.975], [4.697, 5.555, 6.015], [0.16, 3.501, 13.892], [8.912, 6.703, 11.843], [2.021, 5.082, 5.61], [1.091, 3.98, 6.408], [1.733, 9.962, 14.367], [5.737, 0.478, 14.7], [6.965, 6.523, 7.158], [9.01, 9.968, 10.024], [4.713, 4.11, 9.616], [1.457, 6.522, 9.831], [5.476, 10.496, 8.758], [7.955, 6.617, 9.558], [4.266, 1.364, 6.796], [8.49, 2.088, 7.166], [3.159, 6.142, 6.14], [2.283, 10.496, 5.825], [5.184, 0.978, 10.022], [2.383, 9.103, 9.808], [1.31, 0.953, 10.829], [5.284, 4.892, 10.925], [9.384, 10.019, 6.785], [2.674, 8.983, 6.338], [4.204, 9.258, 6.916], [2.622, 1.268, 6.808], [8.585, 3.684, 6.822], [8.774, 4.814, 8.002], [2.877, 6.382, 7.728], [2.343, 0.237, 9.842], [6.706, 0.15, 6.589], [2.934, 7.616, 5.457], [1.292, 8.655, 7.17], [9.487, 0.365, 11.289], [8.154, 0.487, 7.316], [1.854, 2.555, 6.23], [8.101, 8.925, 10.838], [3.142, 4.433, 9.513], [6.934, 0.073, 13.649], [7.551, 2.607, 12.51], [9.471, 7.399, 7.388], [9.122, 6.035, 13.321], [7.084, 4.106, 6.231], [9.998, 4.705, 12.952], [10.477, 1.725, 11.325], [6.228, 0.72, 11.204], [6.209, 6.852, 15.324], [10.009, 3.853, 5.976], [5.543, 4.683, 8.378], [6.265, 7.23, 11.5], [3.652, 7.079, 11.134], [7.755, 7.391, 10.955], [9.746, 7.05, 14.357], [4.941, 6.308, 11.692], [2.164, 1.002, 8.368], [6.164, 5.596, 14.321], [2.068, 5.464, 8.791], [1.622, 3.822, 14.502], [5.187, 2.572, 9.684], [6.348, 0.891, 16.133], [8.352, 6.4, 8.021], [6.032, 5.204, 6.905], [10.206, 9.215, 9.162], [9.363, 3.312, 22.899], [1.857, 10.172, 22.28], [6.907, 0.709, 19.466], [7.4, 6.917, 19.104], [2.954, 1.694, 15.804], [9.395, 10.001, 15.083], [3.3, 8.573, 22.728], [7.974, 9.322, 17.561], [10.06, 3.489, 18.781], [8.963, 8.412, 19.182], [9.942, 8.656, 24.543], [5.804, 3.714, 21.469], [1.888, 1.578, 24.205], [3.069, 1.536, 22.542], [6.133, 10.219, 17.845], [5.01, 5.691, 21.661], [6.078, 6.521, 17.258], [4.117, 3.354, 22.695], [8.674, 1.393, 22.694], [0.65, 10.499, 20.556], [7.716, 8.945, 20.802], [6.798, 4.728, 23.439], [5.983, 10.463, 21.482], [1.93, 1.766, 20.742], [9.754, 7.006, 22.658], [7.2, 7.719, 24.47], [5.925, 6.592, 23.518], [2.311, 10.27, 19.344], [9.868, 10.147, 22.404], [1.492, 3.528, 22.405], [1.969, 8.624, 24.359], [4.498, 1.291, 20.885], [4.445, 10.024, 14.974], [0.614, 6.899, 24.118], [1.711, 6.788, 22.42], [9.796, 1.771, 20.86], [6.049, 7.4, 20.574], [2.348, 5.017, 20.61], [1.88, 5.003, 24.428], [3.454, 1.645, 19.248], [7.614, 5.482, 13.574], [9.749, 10.461, 19.05], [8.567, 1.795, 19.108], [5.902, 4.18, 15.005], [8.707, 5.216, 22.66], [7.578, 4.558, 20.847], [0.865, 3.518, 20.367], [4.286, 0.525, 17.892], [1.11, 6.77, 20.337], [3.011, 5.149, 22.719], [0.5, 3.361, 24.099], [2.275, 3.296, 18.578], [8.37, 8.516, 23.065], [9.884, 1.396, 24.387], [3.485, 8.568, 18.781], [10.177, 5.096, 20.919], [7.97, 5.517, 17.12], [7.367, 10.309, 23.063], [3.595, 5.04, 18.804], [9.904, 5.186, 24.44], [6.887, 1.979, 21.855], [5.384, 8.364, 22.281], [7.41, 6.838, 22.076], [2.929, 8.073, 20.764], [3.93, 6.739, 23.78], [4.295, 10.497, 22.966], [10.298, 8.559, 17.333], [5.284, 8.432, 17.437], [8.544, 4.984, 19.091], [4.805, 6.66, 19.161], [4.573, 5.18, 17.114], [0.676, 10.246, 23.993], [8.896, 1.385, 17.147], [3.847, 3.425, 14.53], [5.242, 9.24, 19.854], [7.629, 3.19, 16.088], [0.948, 2.756, 16.626], [4.701, 3.582, 19.725], [1.27, 8.069, 11.979], [10.387, 9.097, 13.191], [0.906, 0.483, 16.716], [7.503, 3.327, 18.472], [9.96, 6.558, 18.89], [4.908, 5.848, 13.254], [2.682, 8.998, 16.882], [9.98, 6.519, 16.489], [2.264, 6.764, 18.63], [0.198, 2.18, 12.891], [8.337, 4.086, 11.123], [9.729, 10.209, 16.762], [2.735, 10.38, 15.714], [0.156, 8.532, 20.407]]}, "structure_after_r2SCAN": {"cell_angstrom": [10.5, 10.5, 30.0], "elements": "O O Si Si Si O O O Si O O Si O O Si O Si O Si Si O O O O O Si O Si O O O O Si O Si Si O O Si O O O O Si O O O O O O Si O O Si O O O O O O Si O Si O Si Si O O O Si Si O O O O O O O Hf O O Hf O Hf O Hf Hf O Hf O Hf Hf O O Hf O O O Hf O O O O O O Hf O O Hf O O Hf O O Hf O Hf O Hf O Hf Hf Hf O Hf O Hf O O O Hf O O O O O O O O O Hf O O Hf O Ca O Ca Ca O O Ca O O O O O Ca O O Ca W W O", "tags": "11100011100110011011101000011110000000100010011110101111001111101011100022111121112122111221121122212221122111211111211112212211121212112211111211111111111111111111", "positions_angstrom": [[4.866, 1.278, 13.827], [9.424, 2.613, 10.621], [2.086, 7.731, 10.714], [5.177, 0.056, 7.195], [10.236, 8.836, 7.581], [8.065, 0.122, 8.894], [9.413, 3.221, 15.256], [3.674, 0.65, 10.569], [6.277, 0.95, 12.904], [1.141, 4.42, 7.975], [4.697, 5.555, 6.015], [-0.09, 3.342, 13.961], [8.774, 6.805, 12.009], [2.021, 5.082, 5.61], [1.091, 3.98, 6.408], [1.251, 9.561, 14.374], [5.206, -0.109, 14.722], [6.965, 6.523, 7.158], [8.974, 9.895, 10.016], [4.697, 4.091, 9.59], [1.395, 6.527, 9.779], [5.476, 10.496, 8.758], [8.002, 6.605, 9.564], [4.266, 1.364, 6.796], [8.49, 2.088, 7.166], [3.159, 6.142, 6.14], [2.283, 10.496, 5.825], [5.133, 0.965, 10.029], [2.285, 9.147, 9.854], [1.223, 1.11, 10.756], [5.256, 4.825, 10.931], [9.384, 10.019, 6.785], [2.674, 8.983, 6.338], [4.204, 9.258, 6.916], [2.622, 1.268, 6.808], [8.585, 3.684, 6.822], [8.774, 4.814, 8.002], [2.877, 6.382, 7.728], [2.264, 0.279, 9.864], [6.706, 0.15, 6.589], [2.934, 7.616, 5.457], [1.292, 8.655, 7.17], [9.53, 0.11, 11.368], [8.154, 0.487, 7.316], [1.854, 2.555, 6.23], [7.962, 8.887, 10.744], [3.13, 4.426, 9.507], [6.339, -0.552, 13.604], [7.373, 2.026, 13.257], [9.471, 7.399, 7.388], [8.85, 5.811, 13.31], [7.084, 4.106, 6.231], [9.7, 4.465, 12.938], [10.316, 1.589, 11.414], [6.155, 0.836, 11.278], [5.978, 6.48, 15.349], [10.009, 3.853, 5.976], [5.543, 4.683, 8.378], [6.17, 7.184, 11.411], [3.594, 7.06, 10.997], [7.68, 7.342, 10.938], [9.461, 6.65, 14.485], [4.844, 6.283, 11.619], [2.164, 1.002, 8.368], [5.88, 5.369, 14.198], [2.068, 5.464, 8.791], [1.323, 3.659, 14.662], [5.165, 2.549, 9.648], [5.868, 0.247, 16.142], [8.352, 6.4, 8.021], [6.032, 5.204, 6.905], [10.206, 9.215, 9.162], [8.884, 2.684, 22.831], [1.378, 9.545, 22.212], [6.423, 0.098, 19.42], [6.9, 6.322, 19.001], [2.447, 1.205, 15.896], [8.941, 9.468, 15.003], [2.821, 7.945, 22.661], [7.491, 8.781, 17.516], [9.56, 2.883, 18.722], [8.49, 7.793, 19.103], [9.463, 8.028, 24.476], [5.314, 3.074, 21.402], [1.409, 0.95, 24.137], [2.59, 0.908, 22.474], [5.623, 9.566, 17.827], [4.534, 5.063, 21.605], [5.62, 5.884, 17.193], [3.638, 2.727, 22.627], [8.196, 0.766, 22.626], [0.162, 9.879, 20.49], [7.231, 8.319, 20.722], [6.32, 4.101, 23.371], [5.506, 9.838, 21.422], [1.458, 1.154, 20.677], [9.275, 6.378, 22.59], [6.722, 7.092, 24.402], [5.446, 5.965, 23.45], [1.835, 9.646, 19.311], [9.389, 9.52, 22.336], [1.014, 2.9, 22.337], [1.49, 7.996, 24.291], [4.027, 0.684, 20.824], [3.89, 9.495, 14.936], [0.136, 6.271, 24.051], [1.232, 6.16, 22.352], [9.312, 1.158, 20.782], [5.559, 6.761, 20.509], [1.871, 4.399, 20.533], [1.402, 4.376, 24.36], [2.975, 1.049, 19.195], [7.311, 5.245, 13.362], [9.274, 9.853, 18.977], [8.073, 1.183, 19.013], [5.578, 3.912, 14.762], [8.229, 4.588, 22.592], [7.08, 3.931, 20.76], [0.372, 2.896, 20.315], [3.772, -0.111, 17.843], [0.617, 6.141, 20.286], [2.533, 4.521, 22.652], [0.021, 2.733, 24.031], [1.767, 2.681, 18.522], [7.892, 7.888, 22.997], [9.405, 0.768, 24.319], [2.976, 7.953, 18.711], [9.712, 4.472, 20.886], [7.491, 4.889, 17.056], [6.889, 9.682, 22.995], [3.091, 4.42, 18.718], [9.425, 4.559, 24.372], [6.4, 1.359, 21.814], [4.906, 7.736, 22.214], [6.93, 6.216, 22.002], [2.454, 7.434, 20.695], [3.451, 6.112, 23.712], [3.817, 9.869, 22.899], [9.765, 7.935, 17.25], [4.77, 7.785, 17.398], [8.028, 4.352, 18.999], [4.338, 5.97, 19.089], [4.071, 4.513, 16.976], [0.197, 9.618, 23.925], [8.465, 0.833, 17.048], [3.491, 3.1, 14.97], [4.756, 8.608, 19.787], [7.261, 2.662, 15.817], [0.39, 2.168, 16.661], [4.19, 2.964, 19.654], [1.215, 7.975, 11.978], [10.071, 8.671, 13.125], [0.414, -0.118, 16.726], [7.003, 2.703, 18.366], [9.472, 5.929, 18.858], [4.704, 5.876, 13.17], [2.168, 8.419, 16.84], [9.691, 5.795, 16.477], [1.765, 6.129, 18.546], [0.043, 2.016, 12.984], [7.731, 3.452, 11.598], [9.228, 9.6, 16.698], [2.22, 9.885, 15.763], [-0.326, 7.912, 20.336]]}, "run_times": ["melt and quench of 2 cells with the learned potential PET-MAD, 64 runs (164 atoms): 2,000 to 4,723 s each on 4 vCPUs (AMD EPYC, Intel Xeon).", "r²SCAN relaxation, 128 runs (164 atoms): 108 to 701 s each on 16 vCPUs (AMD EPYC, Intel Xeon).", "HSE06 single point, 4 runs (164 atoms): 412 to 460 s each on 16 vCPUs (AMD EPYC)."]}